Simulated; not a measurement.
{"formula": "C6H10Ba2O12S2", "space_group": "P2_1/m", "property": "spin–orbit splittings at the band edges", "method": {"name": "r²SCAN with spin–orbit coupling", "program": "dft", "known_error": "In our tests on 11 semiconductors with no atom heavier than tellurium, r²SCAN's split-off energies were typically 5% under the measured ones (in Carrier and Wei, arXiv:cond-mat/0403409), while its gaps are usually too narrow, and its spin splittings have had only one test against measurement (Sakano et al., arXiv:1205.3005)."}, "notes": ["The bands, and so the gap, were made self-consistent with spin–orbit coupling, with no atom moved.", "The crystal has an inversion, which with time reversal keeps every level twofold, so no band's spins are split.", "Coordinates of k are in the reciprocal axes of the conventional cell.", "The remaining notes are on the crystal's structure and ground state.", "The gap in r²SCAN+rVV10 is typically 20 to 30% too narrow, by our tests."], "caution": "The crystal's structure or ground state is in some doubt; see the notes after the results.", "values": {"r²SCAN_gap_without_the_coupling_eV": 3.95, "r²SCAN_gap_with_the_coupling_eV": 3.95, "valence_top_at": "zone-boundary point k = (0, 0, 0.5)", "conduction_bottom_at": "near k = (0.5, 0, −0.33)", "valence_spin_splitting_meV": 0, "valence_spin_splitting_coefficient_α_eV_Å": 0, "conduction_spin_splitting_meV": 0, "conduction_spin_splitting_coefficient_α_eV_Å": 0}, "structure": {"cell": {"a": 5.591, "b": 16.729, "c": 7.71, "beta": 93.78}, "sites": [["Ba", "4f", 0.1677, 0.0304, 0.2837], ["H", "2e", 0.4884, 0.25, 0.8556], ["H", "2e", 0.7731, 0.25, 0.4448], ["H", "4f", 0.1698, 0.6414, 0.9647], ["H", "4f", 0.2585, 0.6647, 0.789], ["H", "4f", 0.3486, 0.627, 0.5561], ["H", "4f", 0.4246, 0.1804, 0.4517], ["C", "2e", 0.3291, 0.25, 0.7675], ["C", "2e", 0.9245, 0.25, 0.5389], ["C", "4f", 0.0161, 0.176, 0.5965], ["C", "4f", 0.2277, 0.1776, 0.7118], ["O", "4f", 0.1136, 0.6515, 0.8454], ["O", "4f", 0.0843, 0.6087, 0.4563], ["O", "4f", 0.1702, 0.0607, 0.9249], ["O", "4f", 0.3404, 0.0278, 0.6551], ["O", "4f", 0.4192, 0.6007, 0.1258], ["O", "4f", 0.4964, 0.6453, 0.6261], ["S", "4f", 0.3388, 0.0871, 0.7975]], "relaxed_in": "r²SCAN+rVV10", "starting_structure": "a measured one from the Crystallography Open Database"}, "ground_state": {"method": "r²SCAN+rVV10", "program": "dft", "energy_above_hull_meV_per_atom": 148, "magnetic_order": "none"}, "notes_on_the_results": {"notes": ["Without the coupling, neither edge is a threefold level that lies clear of the other bands, so no split-off energy is given.", "The remaining notes are on the crystal's structure and ground state.", "The crystal's relaxation moved far from the starting structure."]}, "run_times": {"this_property": ["r²SCAN single point, 2 runs (64 atoms): 12 s (12 k-points) and 30 s (56 k-points) on 16 vCPUs (AMD EPYC).", "r²SCAN single point with band energies, 3 runs (64 atoms, 12 k-points): from 15 s (bands at 10 k-points) to 32 s (bands at 45 k-points) on 16 vCPUs (AMD EPYC), summing to 73 s.", "r²SCAN+SOC single point with band energies (64 atoms, 12 k-points, with a search for the band edges over many further k-points): 47 s on 16 vCPUs (AMD EPYC).", "Together these used 43 vCPU-minutes."]}}